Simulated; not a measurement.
{"formula": "NaH2AsO4·H2O", "space_group": "P2_12_12_1", "property": "a calculation that gave no result", "of": {"calculation": "Bader's analysis"}, "method": {"name": "Bader's analysis, for the crystal as relaxed in r²SCAN", "program": "dft"}, "notes": ["The remaining notes are on the crystal's structure and ground state.", "The gap in r²SCAN is typically 20 to 30% too narrow, by our tests."], "structure": {"cell": {"a": 5.114, "b": 8.41, "c": 10.295}, "sites": [["Na", "4a", 0.0768, 0.0948, 0.0915], ["H", "4a", 0.0408, 0.5076, 0.8012], ["H", "4a", 0.0565, 0.4487, 0.0492], ["H", "4a", 0.1402, 0.8835, 0.3499], ["H", "4a", 0.179, 0.2684, 0.3922], ["As", "4a", 0.0838, 0.3051, 0.6588], ["O", "4a", 0.0721, 0.8648, 0.4373], ["O", "4a", 0.172, 0.3929, 0.5211], ["O", "4a", 0.1759, 0.4202, 0.7896], ["O", "4a", 0.1975, 0.1229, 0.6856], ["O", "4a", 0.2452, 0.1971, 0.3219]], "relaxed_in": "r²SCAN", "starting_structure": "a calculated one from the Open Quantum Materials Database"}, "ground_state": {"method": "r²SCAN", "program": "dft", "energy_above_hull_meV_per_atom": 0, "magnetic_order": "none"}, "notes_on_the_results": {"notes": ["The DFT code has no result, since this run didn't finish."]}, "run_times": {"this_calculation": ["r²SCAN single point with Bader charges, stopped by an error, 3 runs (44 atoms, 96 k-points): 86 s to 1.9 min each on 16 vCPUs (AMD EPYC), summing to 5.0 min."]}}